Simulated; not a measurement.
{"formula": "CeS2Cl5", "space_group": "P1", "property": "magnetic ground state among collinear orders", "method": {"name": "r²SCAN+rVV10", "program": "dft", "known_error": "On compounds of Ce, Yb and the actinides in our tests, it told rightly whether a magnet has a net moment or is an antiferromagnet in 29 of 41, and gave moments to 30 of 43 that have no magnetic order. Its competing phases and elements may have used any of our builds. Put on one zero, their energies agreed within 0.13 meV per atom in nine of ten, but about one magnetic run in fifty ended in another state."}, "notes": ["The moments are spins alone, and a site's is that within a sphere whose radius is about 0.4 of its atom's shortest bond.", "r²SCAN leaves the 4f electron of trivalent Ce at the Fermi level, which can make an insulator a metal. A partly filled 4f shell has several states in r²SCAN, and a calculation can end in one that is up to 0.1 eV per atom above the lowest.", "Beside the open 4f shell of trivalent Ce, Eu or Yb, the gap in r²SCAN+rVV10 usually opens at the 4f levels, and was 4 to 8 times too narrow in our tests on five oxides.", "The moment on Ce is the spin alone, without the orbital moment, which opposes the spin and is usually larger."], "caution": "Some of these results are doubtful; see the notes after them.", "structure": {"cell": {"a": 4.316, "b": 5.395, "c": 10.019, "alpha": 75.06, "beta": 83.56, "gamma": 90.96}, "sites": [["Ce", "1a", 0, 0, 0], ["S", "1a", 0.1006, 0.3872, 0.4142], ["S", "1a", 0.3434, 0.3977, 0.5612], ["Cl", "1a", 0.0611, 0.483, 0.7344], ["Cl", "1a", -0.1119, 0.0197, 0.4538], ["Cl", "1a", 0.4479, -0.0804, 0.1849], ["Cl", "1a", 0.5425, 0.9447, 0.8335], ["Cl", "1a", 0.9635, 0.4645, 0.0731]], "relaxed_in": "r²SCAN+rVV10", "starting_structure": "a calculated one from the Alexandria database"}, "values": {"magnetic_order": "ferromagnetic", "kind_of_order_is_decided_in_this_method": false, "net_moment_μB_per_formula_unit": 1.0, "magnetisation_T": 0.052, "site_moments_μB": {"Ce": 0.99}, "list_of_orders": [{"order": "spins opposed in all of the Ce–Ce pairs at 4.32 Å, none at 5.40 Å and all at 10.02 Å", "energy_meV_per_magnetic_atom": -0.2}, {"order": "spins opposed in all of the Ce–Ce pairs at 4.32 Å, none at 5.40 Å and none at 10.02 Å", "energy_meV_per_magnetic_atom": -0.2}, {"order": "parallel spins", "energy_meV_per_magnetic_atom": 0}, {"order": "spins opposed in none of the Ce–Ce pairs at 4.32 Å, none at 5.40 Å and all at 10.02 Å", "energy_meV_per_magnetic_atom": 0.0}, {"order": "spins opposed in all of the Ce–Ce pairs at 4.32 Å, all at 5.40 Å and none at 10.02 Å", "energy_meV_per_magnetic_atom": 0.1}]}, "ground_state": {"method": "r²SCAN+rVV10", "program": "dft", "energy_above_hull_meV_per_atom": 70}, "notes_on_the_results": {"notes": ["By their coarse meshes of k-points, the list's energies can be several meV off.", "The lowest orders that were compared lie within 1 meV per magnetic atom of each other, so in this method the crystal would order only below about 10 K, if at all, unless other pairs of spins couple more strongly.", "The crystal's relaxation moved far from the starting structure.", "The magnetic order is undecided, since the lowest states are too close to rank with confidence. One of them has opposed spins and no net moment, and the values are for another. The pairs that Cl bridges at over 140° are Ce–Cl–Ce at 5.40 Å (151°).", "No state is clearly lower than this one, of those found from 13 collinear starts. The list's distances and energies, per Ce, are from rougher runs with fewer k-points, on the structure relaxed from parallel spins. With the full k-points, and relaxed only where that promised a gain, the best other state lies 0.2 meV per Ce lower. That is so slight that parallel spins are shown by convention. The list leaves out further states, from +0.1 up."]}}